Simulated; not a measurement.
{"formula": "Cd2SnS4", "space_group": "I-4", "property": "band gap", "method": {"name": "HSE06, without phonons or spin–orbit coupling, but for the values that name the coupling", "program": "dft", "known_error": "In our tests on 150 semiconductors to which it gave 1 to 4 eV, HSE06 missed the measured gap by 0.3 eV on average, and was up to about 1 eV too narrow in ionic ones."}, "notes": ["The change that spin–orbit coupling makes to the gap is from HSE06 made self-consistent with it."], "structure": {"cell": {"a": 5.589, "c": 11.254}, "sites": [["Cd", "2a", 0, 0, 0], ["Cd", "2c", 0, 0.5, 0.25], ["Sn", "2b", 0, 0, 0.5], ["S", "8g", 0.2153, 0.2626, 0.6319]], "relaxed_in": "r²SCAN+rVV10", "starting_structure": "a calculated one from the Open Quantum Materials Database"}, "values": {"band_gap_eV": 2.4, "gap_type": "direct", "valence_top_at": "Γ", "conduction_bottom_at": "Γ", "least_direct_gap_eV": 2.4, "band_gap_with_spin_orbit_eV": 2.37, "least_direct_gap_with_spin_orbit_eV": 2.37}, "ground_state": {"method": "r²SCAN+rVV10", "program": "dft", "energy_above_hull_meV_per_atom": 40, "band_gap_eV": 1.78, "band_gap_with_spin_orbit_eV": 1.76, "magnetic_order": "none"}, "run_times": {"this_property": ["HSE06 single point, 2 runs (7 atoms): 6 s (3×3×3 k-mesh) and 8 s (4×4×4 k-mesh) on 16 vCPUs (Intel Xeon).", "HSE06+SOC single point (7 atoms, 3×3×3 k-mesh): 42 s on 16 vCPUs (Intel Xeon).", "Together these used 15 vCPU-minutes."]}}